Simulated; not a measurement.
{"formula": "Ti6FePd", "space_group": "C2/m", "property": "orbital make-up of the electronic states", "method": {"name": "r²SCAN, with Löwdin's projections of the states", "program": "our DFT code", "known_error": "In our tests on 61 crystals, our DFT code and VASP agreed within 0.05 eV on a centre and 1 point on a share nine times in ten, but another choice of orbitals often changes a share by 10 to 60% of itself, and typically moves a centre by 0.1 eV, or by 0.3 for an early metal's d and 0.7 for a metal's p."}, "notes": ["Our DFT code projects the states on free atoms' orbitals, made orthogonal by Löwdin's method, and our own script averages over energy, so counts and shares are approximate.", "A shell's centre is the mean energy of the middle 80% of its filled states, over all its element's atoms, and its marks are the means around their 10% and 90% points. Its count includes its share of the bonds, so a formally empty shell has one too.", "Energies are from the Fermi level, and states are counted down to −12 eV, or −17 for Ti 3d. A shell may have gaps between its marks, so its centre is a mean and needn't be a level. Weight in a distant band can pull a mark far out, and the centre too.", "Densities of states are of both spins, and are converged to about 5%, except beside narrow peaks and in dips. Those at the Fermi level are averaged over about 0.1 eV, so beside a steep edge they take in its tail.", "The rest of the states lies in shells that aren't named, such as most elements' outer s, or in no orbital, as between the atoms. Most metals' empty p shells aren't projected on, so their neighbours' counts and shares take in part of that weight.", "The remaining notes are on the crystal's structure and ground state.", "r²SCAN puts the magnetic metals Cr, Fe and Co too low in energy beside many of their compounds, so one that has been made can seem unstable, most of all where that element is among its competing phases."], "structure": {"cell": {"a": 5.526, "b": 8.701, "c": 5.255, "beta": 99.78}, "sites": [["Ti", "4i", 0.2456, 0, 0.4127], ["Ti", "8j", 0.1315, 0.2123, 0.756], ["Fe", "2a", 0, 0, 0], ["Pd", "2b", 0, 0.5, 0]], "relaxed_in": "r²SCAN", "starting_structure": "a calculated one from the Alexandria database"}, "values": {"filled_shells": {"Ti 3d": {"electrons_per_atom": 3.0, "centre_eV": -1.5, "lower_mark_eV": -3.4, "upper_mark_eV": -0.3}, "Fe 3d": {"electrons_per_atom": 7.0, "centre_eV": -2.14, "lower_mark_eV": -3.3, "upper_mark_eV": -1.2}, "Pd 4d": {"electrons_per_atom": 9.2, "centre_eV": -3.66, "lower_mark_eV": -4.2, "upper_mark_eV": -1.8}}, "states_at_the_fermi_level_per_eV_per_atom": 0.81, "mean_states_per_eV_per_atom_in_ranges_from_the_fermi_level": {"−1.5 to 0 eV": 1.02, "−0.3 to 0 eV": 0.8, "0 to 0.3 eV": 0.82, "0 to 1.5 eV": 1.23}, "shares_at_the_fermi_level_percent": {"Ti 3d": 75, "Fe 3d": 6, "Pd 4d": 4, "the rest": 14}, "states_at_the_fermi_level_per_eV_per_atom_of_its_element": {"Ti 3d": 0.81, "Fe 3d": 0.41, "Pd 4d": 0.27}}, "ground_state": {"method": "r²SCAN", "program": "our DFT code", "energy_above_hull_meV_per_atom": 107, "magnetic_order": "none"}, "notes_on_the_results": {"notes": ["Within 1.5 eV of the Fermi level the density of states, per eV and atom and averaged over about 0.1 eV, is highest (1.80) at +0.85 eV. Within 1.5 eV of the Fermi level it is lowest (0.71) at −1.20 eV."]}, "run_times": {"this_property": ["Our DFT code, r²SCAN single point with density of states (8 atoms, 448 k-points, 2,548-point k-mesh for the density of states): 46 s on 16 vCPUs (Intel Xeon)."]}}